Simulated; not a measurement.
{"property": "binding of a point defect to a dislocation", "host": "Si", "host_structure": "diamond-cubic", "dislocation": "perfect screw dislocation", "burgers_vector": "1/2⟨110⟩, 3.85 Å long", "line": "⟨110⟩", "form": "glide set, reconstructed with a double period, which in r²SCAN lies 0.08 eV/Å above the lowest form found", "defect": "interstitial Pt", "series": ["Interstitials at the perfect screw dislocation (glide set) in Si, by defect", "Interstitial Pt at the dislocations of Si, by dislocation", "Interstitial Pt at the perfect screw dislocation (glide set) in diamond-cubic elements, by host"], "definition": "The defect's energy in the perfect crystal less that at its best place found at the core, each over the same cell without it, so that a positive value means attraction. The defect is defined by the atoms added and removed, and may take any shape. The main value has the Fermi level at the middle of each method's own gap, and on each side the charge that HSE06 makes stable there, among those found. The cores' own bands keep their filling.", "cell": "A periodic cell of 576 atoms, 15.4 Å long along the line, has two straight dislocations of opposite sign. Each lies 19 Å from the nearest other, and the cell was strained to cancel its mean stress, except along the line. They were begun undissociated, and the cell is too small for widely split partials. One dislocation takes the defect.", "method": "Plane-wave PAW DFT in our DFT code, at 0 K, with no vibrations or spin–orbit coupling. Every run has a cutoff of 330 eV (the middle of its fade, and below the program's default for many elements) and Gaussian smearing of 0.01 eV. r²SCAN relaxed the structures, at its own lattice. The values in HSE06 and a dielectric-dependent r²SCAN hybrid (8.5% exact exchange, which is 1/ε∞ in r²SCAN) are single points on those. Each supercell's energy follows our DFT code's search for lower electronic states, magnetic ones included. The reference is a perfect supercell of 576 atoms with the same length along the line. Forces are under 0.02 eV/Å, at the k-point (¼, ¼, ¼). Charged cells have Kumagai and Oba's correction, with r²SCAN's static permittivity (a mean of 11.7), and the two cells are aligned by the potential at the atoms farthest from the cores. A charge counts only where our own test finds its carriers bound to the defect, and not spread through the cell or along a core. A carrier that only a hybrid's own relaxation would trap is missed.", "search": "At the core the learned potential PET-MAD made 96 relaxations, from unlike hollows and other places and from random leaps. At each charge of the main search another learned potential relaxed 76 starts. In 96 more in all, the interstitial had changed places with a near atom. DFT relaxed 13 structures: the lowest of those, and at other charges its own lowest. The perfect crystal was searched likewise, with 3 in DFT.", "known_errors": "This kind of calculation missed its small check against measurements. In Si, r²SCAN binds neutral O 44% and neutral B 90% more strongly than measured, and neutral Au 53% more weakly, though measurements average over sites. A weaker check of sites, mostly against images of nitride alloys, passed with 9 of 10: in eight cases in GaN, AlN and diamond (four from one experiment) r²SCAN puts the solute on the observed side of the core, as its size alone would, and in GaN it picks the dislocation that gathers more Al, but not the one that gathers more Mg. Binding energies in other hosts, and the charge levels, are unchecked. In 15 repeats, a cell with 1.8 times the atoms changed r²SCAN's binding by 0.025 eV (3%) on average, and by up to 0.08 eV (20%) for a charged dopant in GaAs. In 5, a longer line changed it by 0.016 eV (1%) on average. In 29 random cases, two searches from different seeds, one twice as wide and neither with exchanges of atoms, gave main values within 0.05 eV in 25. For a vacancy and an interstitial in SiC they differed by 0.6 and 0.7 eV (19 and 66%). In 6 cases the energy at some charge differed by over 0.1 eV, so the other charges and the levels are less sure. On 67 bindings in 14 semiconductors, r²SCAN in VASP differed by 0.024 eV (2%) on average, and at most by 0.18 eV (43%), for Cu in InP. That leaves out five in which VASP ended in another spin state, and those in which it gave no value. In 58 tests of r²SCAN, PBEsol and RPBE on small cells, these settings gave forces within 0.5% of those at 600 eV with the default cores.", "charge": {"at_the_core": 0, "in_the_perfect_crystal": 0}, "binding_energy_eV": {"r²SCAN": 1.53, "HSE06": 1.51, "dielectric-dependent r²SCAN hybrid": 1.51}, "agreement": "All find attraction. They span 0.02 eV, or 1% of their mean size.", "by_charge": {"+2": {"r²SCAN at the core": "leaves holes in a band", "r²SCAN in the perfect crystal": "not calculated"}, "0": {"r²SCAN at the core": "6 Si at 2.33–2.89 Å, 0.0 μB", "r²SCAN in the perfect crystal": "6 Si at 2.40 Å, 0.0 μB", "binding_eV": {"r²SCAN": 1.53, "HSE06": 1.51}}, "−1": {"r²SCAN at the core": "5 Si at 2.33–2.47 Å, 1.0 μB, but not stable while the clean core is neutral, so the core itself may hold these carriers", "r²SCAN in the perfect crystal": "not calculated"}, "−2": {"r²SCAN at the core": "5 Si at 2.32–2.51 Å, 0.0 μB, but not stable while the clean core is neutral, so the core itself may hold these carriers", "r²SCAN in the perfect crystal": "not calculated"}}, "charge_levels": {"about": "Transitions between the charges that count, in eV above the perfect crystal's valence edge, so with no shallow, hydrogen-like ones. HSE06 has only the charges that r²SCAN makes stable in or near its gap, at the core or in the crystal. The core's are given only within the window in which the clean core stays neutral, as judged by the clean array's bands and by opening a bond to trap two carriers.", "r²SCAN": {"crystal's_gap": 0.77, "in_the_perfect_crystal": "none found", "window": [0.21, 0.57], "at_the_core": "none found", "binding_eV_with_the_Fermi_level_at_the_window's_ends": [1.53, 1.53]}, "HSE06": {"crystal's_gap": 1.15, "in_the_perfect_crystal": "none found", "window": [0.22, 0.95], "at_the_core": "none found", "binding_eV_with_the_Fermi_level_at_the_window's_ends": [1.51, 1.51]}}, "by_place": {"about": "r²SCAN's binding at each unlike place that it relaxed, with the charge 0 there and in the perfect crystal.", "columns": ["x from the core's middle (Å)", "y", "the clean site's volume (% over the crystal's)", "nearest atoms", "binding (eV)"], "rows": [[-0.6, 0.4, 4.7, "6 Si at 2.33–2.89 Å", 1.53], [-3.2, 0.0, 1.3, "6 Si at 2.30–2.59 Å", 1.51], [1.0, 0.8, 3.7, "5 Si at 2.33–2.90 Å", 1.26], [1.2, 1.4, 3.8, "6 Si at 2.32–2.47 Å", 0.85], [1.1, -1.1, 2.7, "5 Si at 2.33–2.49 Å", 0.82], [2.0, -1.5, 1.9, "6 Si at 2.36–2.61 Å", 0.64]]}, "structures_in_r²SCAN": {"about": "Of the main states. Atoms are given in Å from the guest, with z along the line, and at the core y normal to {111}. The crystal's nearest neighbours are 2.36 Å apart. An interstitial's clean site is the six nearest atoms of the clean cell. A Löwdin charge depends on its basis, and suits only a comparison of the two places.", "clean_core": {"period_ang": 7.7, "in_7.70_ang_of_line": {"rings_of_3_4_5_or_7_atoms": {"5": 4, "7": 8}, "atoms_without_their_four_usual_neighbours": {}}, "shortest_and_longest_bonds_ang": {"Si–Si": [2.29, 2.52]}, "least_and_greatest_bond_angle_deg": [92, 126]}, "at_the_core": {"ang_from_the_core's_middle": 0.7, "clean_site's_Voronoi_volume_percent_over_the_crystal's": 4.7, "electron's_potential_energy_at_the_clean_site_over_the_far_atoms'_eV": -0.14, "nearest_atoms": "6 Si at 2.33–2.89 Å", "host_atoms_that_moved_over_0.3_bonds": 0, "Lowdin_charge_e": 0.24, "moment_added_to_the_cell_muB": 0.0, "atoms": ["Pt 0.00 0.00 0.00", "Si 1.37 -0.91 -1.65", "Si 1.34 -0.96 1.64", "Si -2.09 -0.68 -1.62", "Si -0.07 2.23 1.59", "Si -0.27 0.11 2.85", "Si -0.18 0.25 -2.87", "Si -3.29 0.08 0.29", "Si -1.20 3.11 -0.32", "Si -2.36 -0.76 2.37", "Si -0.09 2.52 -2.39", "Si 1.25 -3.27 1.54", "Si 3.49 -0.01 -1.56", "Si -2.13 -3.02 -1.02", "Si 2.10 3.08 1.01", "Si 3.41 -0.02 2.23", "Si 1.22 -3.18 -2.26", "Si -1.00 -3.87 1.02", "Si 3.28 2.31 -1.03", "Si -3.44 2.42 -0.03"]}, "in_the_perfect_crystal": {"nearest_atoms": "6 Si at 2.40 Å", "host_atoms_that_moved_over_0.3_bonds": 0, "Lowdin_charge_e": 0.32, "moment_added_to_the_cell_muB": 0.0, "relaxation_volume_from_the_cell's_pressure_ang3": 14.0, "atoms": ["Pt 0.00 0.00 0.00", "Si 1.77 1.26 -1.03", "Si -0.59 -2.09 -1.03", "Si 0.59 2.09 1.03", "Si -1.77 -1.26 1.03", "Si -1.78 1.26 1.02", "Si 1.78 -1.26 -1.02", "Si -1.65 1.17 -2.85", "Si 1.65 -1.17 2.85", "Si 0.57 1.99 -2.91", "Si -1.68 -1.21 -2.91", "Si 1.68 1.20 2.91", "Si -0.57 -1.99 2.91", "Si -2.81 1.99 -0.96", "Si 2.81 -1.99 0.96"]}}, "run_times": ["r²SCAN relaxation of the host alone in the dipole's cell, with a search for lower electronic states, in our DFT code (576 atoms): 301 s on 32 vCPUs (AMD EPYC).", "a search of a defect's sites and shapes, with the learned potential PET-MAD, 2 runs (576 atoms): 460 to 465 s each on 16 vCPUs (AMD EPYC).", "r²SCAN relaxation of the defect in the dipole's cell, with a search for lower electronic states, in our DFT code, 13 runs (577 atoms): 36 to 55 s each on one H100.", "relaxations with a learned potential, and not DFT, 10 runs (577 atoms): 2 to 38 s each on one shared H100.", "r²SCAN relaxation of the host after the guest has left, in the dipole's cell, with a search for lower electronic states, in our DFT code, 4 runs (576 atoms): 27 to 39 s each on one H100.", "HSE06 single point of the defect in the dipole's cell, with a search for lower electronic states, in our DFT code, 2 runs (577 atoms): 61 to 66 s each on one H100.", "HSE06 single point of the host alone in the dipole's cell, with a search for lower electronic states, in our DFT code (576 atoms): 44 s on one H200.", "r²SCAN relaxation of carriers that the clean core traps, in the dipole's cell, with a search for lower electronic states, in our DFT code, 2 runs (576 atoms): 362 to 719 s each on 32 vCPUs (AMD EPYC).", "dielectric-dependent r²SCAN hybrid single point of the defect in the dipole's cell, with a search for lower electronic states, in our DFT code (577 atoms): 66 s on one H100.", "dielectric-dependent r²SCAN hybrid single point of the host alone in the dipole's cell, with a search for lower electronic states, in our DFT code (576 atoms): 59 s on one H200.", "r²SCAN relaxation of the host alone in the perfect supercell, with a search for lower electronic states, in our DFT code (576 atoms): 321 s on 32 vCPUs (AMD EPYC).", "r²SCAN relaxation of the defect in the perfect supercell, with a search for lower electronic states, in our DFT code, 3 runs (577 atoms): 34 to 40 s each on one H100.", "HSE06 single point of the defect in the perfect supercell, with a search for lower electronic states, in our DFT code (577 atoms): 55 s on one H100.", "HSE06 single point of the host alone in the perfect supercell, with a search for lower electronic states, in our DFT code (576 atoms): 47 s on one H100.", "dielectric-dependent r²SCAN hybrid single point of the defect in the perfect supercell, with a search for lower electronic states, in our DFT code (577 atoms): 65 s on one H100.", "dielectric-dependent r²SCAN hybrid single point of the host alone in the perfect supercell, with a search for lower electronic states, in our DFT code (576 atoms): 56 s on one H200."]}